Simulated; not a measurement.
{"formula": "Li6Au5Zn", "space_group": "C2/m", "property": "Mössbauer parameters", "of": {"nucleus": "197Au"}, "method": {"name": "r²SCAN", "program": "dft", "known_error": "Those of linear gold(I) were 11 to 38% too small, and those of square-planar gold(III) up to 1.9 mm/s off, most of all where the measured one is near zero."}, "notes": ["Spin–orbit coupling is left out, which can move the gradients at and beside Au. In our tests it moved some heavy elements' by next to nothing, and Bi's in Bi₂Se₃ by over half.", "Where the asymmetry is near 1, the signs and Vzz's axis say little.", "The line was fitted to shifts from −1.47 to +2.45 mm/s, so one outside that range may be further off."], "values": {"sites": {"Au1": {"isomer_shift_mm_per_s": null, "quadrupole_splitting_mm_per_s": 1.47, "Vzz_1e21_V_per_m2": 12.6, "asymmetry": 0.8, "Vzz_axis": "at 46° to its shortest bond (to Li)"}, "Au2": {"isomer_shift_mm_per_s": null, "quadrupole_splitting_mm_per_s": 2.21, "Vzz_1e21_V_per_m2": 19.8, "asymmetry": 0.58, "Vzz_axis": "at 49° to its shortest bond (to Li)"}, "Au3": {"isomer_shift_mm_per_s": null, "quadrupole_splitting_mm_per_s": 1.86, "Vzz_1e21_V_per_m2": 15.3, "asymmetry": 0.98}}}, "structure": {"cell": {"a": 13.714, "b": 5.662, "c": 4.627, "beta": 97.37}, "sites": [["Li", "4g", 0, 0.243, 0], ["Li", "8j", 0.1701, 0.2467, 0.6748], ["Au", "2c", 0, 0, 0.5], ["Au", "4i", 0.1662, 0, 0.1694], ["Au", "4i", 0.3405, 0, 0.8301], ["Zn", "2d", 0, 0.5, 0.5]], "relaxed_in": "r²SCAN", "starting_structure": "a calculated one from the Alexandria database"}, "ground_state": {"method": "r²SCAN", "program": "dft", "energy_above_hull_meV_per_atom": 22, "magnetic_order": "none"}, "notes_on_the_results": {"notes": ["The parameters are for atoms at rest. Velocities are for the γ ray of 77.3 keV. The splitting has the sign of eQVzz, for the ground level's tabulated quadrupole moment Q of +547 mb (Stone, IAEA, INDC(NDS)-0833, 2021). A site's number counts its element's sites in the structure's order.", "At Au1 the isomer shift comes out as +4.98 mm/s.", "At Au2 the isomer shift comes out as +4.17 mm/s.", "At Au3 the isomer shift comes out as +4.40 mm/s.", "At Au3 the asymmetry is so near 1 that the quadrupole splitting and Vzz have no sign.", "By Löwdin's projections in the DFT code, Au1's d orbitals hold 9.83 electrons, and dxy + dx²−y² − (dxz + dyz)/2 − dz² is −0.03, with z along the axis of Vzz; Au2's d orbitals hold 9.82 electrons, and dxy + dx²−y² − (dxz + dyz)/2 − dz² is −0.03, with z along the axis of Vzz; Au3's d orbitals hold 9.81 electrons, and dxy + dx²−y² − (dxz + dyz)/2 − dz² is −0.03, with z along the axis of Vzz. These counts move charge from anions to cations, so they compare only between sites with like neighbours, and to about 0.03 electron. A positive imbalance makes Vzz more positive, but uneven p orbitals, which aren't counted, often outweigh it.", "The isomer shift is against a source in Pt, from the density at the nucleus by a straight line that is fitted to the measured shifts of 12 sites. It misses those by nearly a fifth of their range, so the shift isn't given as a value."]}, "run_times": {"this_property": ["r²SCAN single point with electric field gradients (12 atoms, 1,152 k-points): 51 s on 4 vCPUs (Intel Xeon).", "r²SCAN single point with electric field gradients on a coarser k-mesh as a check (12 atoms, 540 k-points): 72 s on 4 vCPUs (Intel Xeon).", "r²SCAN single point (12 atoms, 540 k-points): 11 s on 16 vCPUs (Intel Xeon).", "Together these used 11 vCPU-minutes."]}}